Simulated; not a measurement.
{"formula": "Hf3Ir2In3", "space_group": "P-62m", "property": "Bader charges", "method": {"name": "r²SCAN, with Bader's analysis of the density", "program": "our DFT code", "known_error": "In our tests on over 100 crystals, our DFT code's and VASP's mean charges of an element differed by 0.01 e in the median, and by about 0.3 e at most, in perchlorates, where our DFT code's match a calculation with all the electrons."}, "notes": ["A Bader charge is not an oxidation state: in a salt it's usually smaller, and in an alloy it also counts how the atoms share the space.", "Our own script averages the atoms' charges, and gives any maximum of the density on a bond between two like atoms of a non-metal or metalloid to those atoms.", "Electrons between the atoms, as in an electride, count as an atom's unless the density has a maximum there.", "The values leave out spin–orbit coupling."], "values": {"mean_charges_e": {"Hf": 1.63, "Ir": -1.97, "In": -0.31}, "mean_basin_volumes_Å3": {"Hf": 14.1, "Ir": 23.9, "In": 22.5}}, "structure": {"cell": {"a": 7.505, "c": 3.231}, "sites": [["Hf", "3f", 0.421, 0, 0], ["Ir", "2d", "1/3", "2/3", 0.5], ["In", "3g", 0.769, 0, 0.5]], "relaxed_in": "r²SCAN", "starting_structure": "a calculated one from the Open Quantum Materials Database"}, "ground_state": {"method": "r²SCAN", "program": "our DFT code", "energy_above_hull_meV_per_atom": 0, "magnetic_order": "none"}, "run_times": {"this_property": ["Our DFT code, r²SCAN single point with Bader charges (8 atoms, 735 k-points): 42 s on 4 vCPUs (AMD EPYC)."]}}